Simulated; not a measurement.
{"formula": "AgMg2AlSe4", "space_group": "I-42m", "property": "point defect", "of": {"defect": "Be on Al's site"}, "method": {"name": "r²SCAN+rVV10 supercell at one k-point, searched from several starting structures in PBEsol, corrected for its size, and set against HSE06's band edges", "program": "VASP 6.6.1, with our DFT code for the band edges and the permittivity, and pydefect 0.10.1 for the correction", "known_error": "Twenty-four acceptors' levels were 0.26 eV from measured ones on average, and mostly too deep, and localised holes were up to 0.8 eV too deep; formation energies were 0.5 eV off for Schottky and Frenkel pairs, nearly all in halides, and a like calculation of neutral oxygen vacancies was 0.8 eV off."}, "notes": ["Charges from +3 to −1 were calculated, in a supercell of 48 atoms whose images lie 11.0 Å apart. There, at one mean-value k-point, away from Γ, VASP relaxed 15 defect structures with PBEsol, and then, with r²SCAN+rVV10, the best at each charge that the defect held. A relaxation stops, often at its first step in the second functional, once it is predicted to gain under 4 meV more in the first or 8 meV in the second, and that gain is counted. One that runs out of steps may have up to 50 meV left. The size correction (after Kumagai and Oba) uses a static permittivity of 7.2 to 7.4 by axis.", "The remaining notes are on the crystal's structure and ground state.", "r²SCAN+rVV10 puts Cu's and Ag's filled d levels too high, so such a compound's gap is typically 0.6 to 1.1 eV too narrow, and can close."], "caution": "Some of these results are doubtful; see the notes after them.", "structure": {"cell": {"a": 5.972, "c": 11.287}, "sites": [["Ag", "2a", 0, 0, 0], ["Mg", "4d", 0, 0.5, 0.25], ["Al", "2b", 0, 0, 0.5], ["Se", "8i", 0.2305, 0.2305, 0.3775]], "relaxed_in": "r²SCAN+rVV10", "starting_structure": "a calculated one from the Alexandria database"}, "values": {"host_band_gap_eV": 2.91, "stable_charges": [0, -1], "further_charges_may_be_stable": true, "transition_levels": [{"charges": "0/-1", "above_valence_band_eV": 0.74, "below_conduction_band_eV": 2.17}], "formation_energy_with_fermi_level_at_valence_band_top_eV": {"0": 1.16, "-1": 1.9}, "formation_energy_with_fermi_level_in_mid_gap_eV": 0.44, "growth_for_these_energies": {"favours_the_defect": "most", "chemical_potentials_from_elements_at_0_K_eV": {"Be": -1.82, "Al": -2.56}, "in_equilibrium_with": ["the phases into which the crystal would decompose, in its place", "solid MgSe from the Materials Project", "solid AgAlSe₂ from the Materials Project", "solid Ag₂Se from the Materials Project", "solid BeSe from the Materials Project", "solid MgSe₂ from the Materials Project"]}, "unpaired_electrons": {"0": 1, "-1": 0}}, "ground_state": {"method": "r²SCAN+rVV10", "program": "our DFT code", "energy_above_hull_meV_per_atom": 10, "magnetic_order": "none"}, "notes_on_the_results": {"notes": ["Aligned by the mean electrostatic potential, HSE06's valence-band top lies 0.43 eV below r²SCAN+rVV10's, and its conduction-band bottom 0.12 eV above r²SCAN+rVV10's, whose gap is 2.35 eV with the supercell's settings. Unless it is said below, a deep level stays put while those edges move, so its depth changes by that edge's shift.", "At the level (0/−1) the hole is localised on and around one Ag (one with 4 Se neighbours), though it is at the point of spreading. Its energy is taken from the orbital that it empties, in the distorted cell with that orbital filled, since r²SCAN would spread it out, and moves with the valence-band top from r²SCAN to HSE06. In our tests holes that spread this far over their neighbours came out 0.2 to 0.3 eV too deep in a cell of the usual size. It isn't known whether the defect can turn positive, since no starting structure put a second hole into the first one's distortion.", "At a charge of −1, it has 4 Se at 2.24 Å, where Al had 4 Se at 2.39 Å. At a charge of 0 the defect has the localised hole. 30% of its orbital is on one Ag, with 50% in all on four Se, up to 6.0 Å away. The Ag's 4 bonds to Se, of 2.64 to 2.70 Å, shorten by between 0.02 and 0.05 Å.", "These energies put the crystal 10 meV per atom above its competing phases of other formulas, which is within the functional's error, so it is taken as level with them, which narrows the chemical potentials' range or fixes them.", "The following capture's numbers are only for information, and aren't settled, since the carrier is loosely trapped, and in GaN such a one's emission came out 0.8 eV too low. At a charge of 0 the defect can capture an electron from the conduction-band bottom, which frees 2.17 eV. The atoms then move, by 3.5 amu^½ Å in mass-weighted distance, and give 0.39 eV to phonons, so the emission peaks at 1.78 eV. Of that relaxation, 0.11 eV is the correction for the cell's size, mostly for the ions' polarisation beyond it. The motion and its forces are only those within the cell. By the forces that set off that motion, the phonons' mean energy is 32 meV, and so the Huang–Rhys factor is 12. That makes the band 0.26 eV wide at half its height in the cold, and 0.36 eV at 300 K. The two states' parabolas cross 2.0 eV up, which is the classical barrier to capture without light. Any error in HSE06's gap passes into these energies.", "With the Fermi level less than 1.01 eV below the conduction-band bottom its energy is below zero, so it would form until it had pushed the Fermi level back.", "Only the nearest neighbours are listed, so longer bonds may be left out. HSE06 often makes so wide a gap too narrow, by a few tenths of an eV or, in the widest, by over 2 eV, so levels may lie further from one edge or both than is given, and one just inside the true gap may be missed. The edges' error also passes into the formation energies of charged states, and of those with a shallow or localised carrier."]}, "run_times": {"this_property": ["Our DFT code, r²SCAN single point, 2 runs (8 atoms): 6 s (75 k-points) and 15 s (200 k-points) on 4 vCPUs (Intel Xeon).", "Our DFT code, r²SCAN single point with band energies, 3 runs (8 atoms): from 6 s (75 k-points, bands at 10 k-points) to 13 s (75 k-points, bands at 50 k-points) on 4 vCPUs (Intel Xeon), summing to 28 s.", "Our DFT code, HSE06 single point with band energies (8 atoms, 75 k-points, bands at 1 k-point): 47 s on 16 vCPUs (AMD EPYC).", "Our DFT code, r²SCAN DFPT Γ-point phonons, permittivity and Born charges with their ground state (8 atoms, 75 k-points, further k-points of its own for the field's response): 67 s on 4 vCPUs (Intel Xeon 6975P-C).", "pydefect, finite-size charge corrections, 19 runs: 2 to 4 s each on 4 vCPUs (AMD EPYC), summing to 57 s.", "Its runs, timed or not, include those on the perfect crystal, and any on an element, but not those behind its hull of competing phases."]}}